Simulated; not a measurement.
{"material": "amorphous Sb₅₅Ge₁₀Te₂₆Se₉", "family": "selector and phase-change alloys", "design": {"base": "Sb", "second": "Se", "second_percent": 9, "third": "Te", "third_percent": 26, "fourth": "Ge", "fourth_percent": 10}, "nominal_atomic_percent": {"Ge": 10.0, "Sb": 55.0, "Se": 9.0, "Te": 26.0}, "method": "One cell of this glass, which learned potentials quenched from the melt and DFT then relaxed. One cell's values scatter about the glass's. The melts were cooled under a load, which was chosen to bring six trial glasses near their measured densities. So fast a quench leaves more disorder than a real glass has, and the composition may really crystallise or unmix. The cells were relaxed in r²SCAN+rVV10 at one k-point, without spin, first by VASP and then more tightly by our DFT code, which moved this cell's atoms by up to 0.18 Å. The density, the neighbours, the spectrum and HSE06's levels are our DFT code's, of the cells as it left them. The moduli, the formation energy and any dielectric constant are VASP's, of the cells as VASP had left them. A cell counts as relaxed if no force is over 0.15 eV/Å. A learned potential proposes how the ions follow a strain or a field, and directions in which it slides are pinned. That can leave one cell's modulus a fifth too high. The moduli are Voigt's averages, an upper bound. Neighbours are counted within 0.4 Å of the sum of their covalent radii but not across four-membered rings, and their means are over the atoms. The mean bond length averages each kind of bond's median. The formation energy is from the elements' crystals and molecules, whose runs had their own cutoff and k-meshes, with no correction. The electrons' responses are plain r²SCAN's. The spectrum is our DFT code's, of independent electrons on a 2×2×2 mesh, with the empty bands raised by HSE06's shift. Tauc's line is fitted where α is 100,000 to 400,000 per cm. The index is at 1550 nm, from that spectrum alone. The index leaves out the defects' absorption, below the Tauc gap or under 0.25 eV in r²SCAN. A nearly gapless cell's index can be a fifth from the others'. In plain r²SCAN this cell's gap is 0.51 eV at Γ, but 0.33 eV on the spectrum's mesh, so a gap at Γ overstates its band gap.", "check_against_measurements": {"summary": "Against measurements on chalcogenide films and glasses, this method's mean error, and its root-mean-square error in a change, were: density 3% low and 4% (32 cases, and 1 with no value); Young's modulus 14% low and 20% (32 cases); index 7% high and 11% (18 cases); dielectric constant κ 4% high and 24% (8 cases, and 2 with no value); Tauc gap 22% low and 29% (27 cases). Over amorphous materials of all sorts, they were 1% high and 2% for 50 bond lengths, and 1% high and 13% for 53 coordination numbers. Between like materials the Tauc gap did no better than predicting no change. There were too few cases to judge dielectric constant κ. No formation energy or thermal conductivity was compared. The check didn't have our DFT code's relaxation, spectra and levels, so the errors with those are untested.", "properties": {"density": {"bar": "met", "least_change_taken_as_resolved": "10%"}, "Young's modulus": {"bar": "missed, with an error in a change of 20%, against a bar of 13% and 44% for predicting no change", "least_change_taken_as_resolved": "22%"}, "refractive index": {"bar": "missed, with an error in a change of 11%, against a bar of 3.5% and 22% for predicting no change", "least_change_taken_as_resolved": "13%"}, "mean bond length": {"bar": "missed, with an error in a change of 2.7% among films, against a bar of 2% and 22% for predicting no change", "least_change_taken_as_resolved": "4%"}, "mean coordination number": {"bar": "missed, with an error in a change of 13% (15% among films), against a bar of 10% and 69% for predicting no change", "least_change_taken_as_resolved": "17%"}}, "failed": {"Tauc gap, between like materials": "an error in a change of 29%, against a bar of 9% and 24% for predicting no change"}}, "atoms_in_the_cell": {"Ge": 10, "Sb": 54, "Se": 9, "Te": 26}, "density_g_per_cm3": 5.808, "youngs_modulus_gpa": null, "mean_coordination": 2.788, "mean_bond_length_angstrom": 2.798, "formation_energy_ev_per_atom": 0.029, "refractive_index": 5.233, "tauc_gap_ev": 0.57, "bulk_modulus_gpa": null, "shear_modulus_gpa": null, "hse06_gap_between_levels_at_gamma_ev": 0.705, "failures": ["It gave no response to a field. As VASP had left it, its electrons didn't converge along every axis, and its response is left out."], "structure_from_the_learned_potential": {"cubic_cell_side_angstrom": 14.569, "positions_angstrom": {"Ge": [[9.89, 12.379, 12.788], [11.673, 4.173, 7.383], [7.313, 11.05, 10.395], [13.155, 14.113, 5.057], [8.598, 3.788, 1.719], [12.464, 8.733, 8.8], [13.305, 11.39, 8.134], [9.681, 7.423, 6.285], [7.49, 12.262, 12.573], [9.339, 2.182, 9.246]], "Sb": [[2.549, 14.497, 9.653], [3.348, 5.662, 5.689], [1.903, 13.699, 6.778], [4.825, 1.317, 4.268], [12.884, 7.34, 14.138], [3.038, 7.418, 0.898], [12.977, 4.926, 2.29], [8.67, 10.616, 8.002], [1.38, 13.556, 13.956], [6.329, 0.612, 1.111], [4.671, 7.576, 8.81], [9.532, 5.522, 13.063], [12.188, 11.781, 1.731], [6.346, 9.645, 6.371], [13.856, 14.172, 1.469], [5.19, 8.604, 2.416], [2.282, 5.423, 11.775], [0.962, 2.045, 3.279], [1.411, 8.028, 10.759], [3.554, 12.802, 11.912], [3.472, 8.427, 4.76], [6.254, 3.522, 0.503], [13.0, 10.958, 13.543], [13.92, 13.089, 11.891], [8.004, 10.124, 4.013], [6.986, 10.271, 14.298], [7.749, 12.966, 4.314], [0.593, 9.106, 13.787], [14.232, 9.935, 5.543], [4.635, 1.782, 10.164], [2.184, 10.117, 6.971], [7.224, 3.885, 12.355], [1.084, 1.784, 13.26], [4.11, 11.314, 2.154], [0.217, 1.358, 10.534], [12.817, 2.054, 4.178], [10.847, 5.284, 9.814], [10.352, 13.672, 0.476], [8.011, 7.028, 0.522], [9.649, 9.455, 0.734], [5.855, 13.95, 7.75], [5.991, 14.472, 12.915], [0.848, 8.166, 3.454], [3.393, 3.597, 8.263], [10.579, 9.799, 12.575], [4.398, 8.846, 11.429], [1.055, 4.94, 3.729], [8.559, 1.378, 12.646], [8.473, 3.606, 5.523], [10.94, 13.765, 10.76], [8.171, 0.009, 10.106], [2.399, 1.802, 5.779], [2.926, 4.625, 1.561], [1.886, 7.428, 7.97]], "Se": [[8.861, 5.941, 2.703], [4.495, 5.3, 10.099], [8.974, 2.135, 3.405], [10.798, 5.39, 5.437], [6.613, 12.163, 1.692], [8.331, 13.16, 7.045], [12.362, 0.378, 13.927], [10.058, 7.877, 8.659], [11.226, 11.523, 9.482]], "Te": [[0.713, 12.884, 4.062], [11.004, 12.804, 4.45], [0.813, 4.048, 9.475], [10.389, 1.845, 6.83], [6.231, 2.129, 6.943], [0.735, 11.328, 9.944], [5.004, 4.381, 3.612], [13.464, 7.407, 6.698], [4.623, 6.564, 13.27], [13.269, 7.069, 10.84], [11.412, 2.645, 10.809], [14.502, 4.973, 14.414], [3.837, 10.642, 13.904], [13.641, 14.169, 7.66], [4.82, 11.358, 9.585], [4.843, 12.866, 5.229], [8.196, 4.508, 8.907], [3.752, 2.536, 12.761], [10.577, 9.663, 5.252], [13.986, 3.392, 6.441], [12.395, 7.682, 2.411], [7.318, 8.657, 11.55], [10.69, 3.576, 0.131], [0.94, 10.417, 1.758], [7.12, 6.923, 6.226], [3.588, 0.523, 1.712]]}}, "structure_relaxed_by_dft": {"cubic_cell_side_angstrom": 14.796, "positions_angstrom": {"Ge": [[10.05, 12.673, 13.085], [11.957, 4.397, 7.277], [7.455, 11.321, 10.467], [13.535, 14.277, 5.293], [8.642, 3.89, 1.827], [12.541, 9.031, 8.991], [13.157, 11.972, 7.973], [9.794, 7.534, 6.397], [7.638, 12.407, 12.76], [9.661, 2.239, 9.35]], "Sb": [[2.403, 0.038, 10.013], [3.257, 5.566, 5.501], [2.415, 14.0, 7.278], [5.046, 1.415, 4.336], [12.845, 7.435, 14.485], [3.144, 7.526, 0.694], [13.095, 4.8, 2.353], [8.982, 10.845, 8.17], [1.618, 14.192, 14.356], [6.629, 0.514, 1.028], [4.733, 7.717, 8.994], [9.787, 5.45, 13.295], [12.085, 12.062, 2.064], [6.65, 9.883, 6.536], [13.967, 14.23, 1.747], [5.196, 8.484, 2.448], [2.298, 5.526, 11.77], [1.22, 1.966, 3.414], [1.446, 8.184, 10.772], [2.77, 12.76, 12.101], [3.553, 8.34, 4.775], [6.407, 3.422, 0.46], [13.326, 11.283, 13.993], [14.646, 13.18, 12.31], [8.18, 10.365, 4.132], [7.052, 10.423, 14.476], [8.144, 13.207, 4.668], [0.373, 9.106, 14.131], [14.396, 10.001, 5.63], [4.656, 1.71, 10.308], [2.051, 10.29, 7.15], [7.381, 3.911, 12.588], [1.2, 2.06, 13.404], [4.155, 11.249, 2.146], [0.124, 1.56, 10.741], [13.188, 1.57, 3.74], [11.188, 5.37, 9.772], [10.408, 13.982, 0.612], [8.242, 7.14, 0.329], [9.762, 9.605, 0.61], [5.343, 13.893, 7.763], [6.154, 14.627, 13.083], [0.82, 8.201, 3.689], [3.605, 3.639, 8.364], [10.928, 10.148, 12.797], [4.591, 9.028, 11.59], [1.057, 4.883, 3.603], [8.606, 1.311, 12.767], [8.458, 3.731, 5.775], [11.179, 14.11, 11.105], [8.513, 0.039, 10.174], [2.633, 1.794, 5.928], [2.955, 4.684, 1.392], [1.966, 7.519, 8.042]], "Se": [[8.832, 6.122, 2.639], [4.607, 5.403, 10.237], [8.822, 2.281, 3.594], [10.92, 5.607, 5.454], [6.616, 12.142, 1.685], [8.537, 13.314, 7.252], [12.498, 0.427, 14.499], [10.157, 7.885, 8.756], [11.547, 11.847, 9.889]], "Te": [[0.73, 12.871, 4.383], [11.336, 12.959, 4.713], [0.904, 4.077, 9.558], [10.552, 2.074, 6.839], [6.327, 2.29, 7.147], [0.561, 11.261, 9.37], [4.973, 4.513, 3.449], [13.658, 7.556, 7.092], [4.776, 6.709, 13.353], [13.538, 7.377, 11.081], [11.642, 2.779, 10.94], [14.396, 5.04, 14.596], [3.678, 10.739, 14.21], [13.493, 14.692, 7.862], [4.948, 11.584, 9.585], [5.199, 13.151, 5.055], [8.501, 4.582, 9.163], [3.846, 2.759, 12.804], [10.716, 9.736, 5.356], [14.134, 3.569, 6.198], [12.568, 7.531, 2.544], [7.468, 8.864, 11.554], [10.767, 3.574, 0.288], [0.816, 10.343, 1.871], [7.232, 7.151, 6.184], [3.906, 0.527, 1.798]]}}, "structure_as_vasp_had_left_it": {"cubic_cell_side_angstrom": 14.795, "positions_angstrom": {"Ge": [[10.046, 12.671, 13.089], [11.95, 4.392, 7.313], [7.451, 11.314, 10.47], [13.517, 14.297, 5.332], [8.69, 3.881, 1.804], [12.518, 9.028, 8.961], [13.147, 11.947, 7.991], [9.79, 7.522, 6.383], [7.633, 12.41, 12.759], [9.638, 2.229, 9.353]], "Sb": [[2.387, 0.038, 10.018], [3.268, 5.566, 5.507], [2.429, 13.997, 7.273], [5.071, 1.399, 4.33], [12.834, 7.454, 14.423], [3.148, 7.523, 0.705], [13.172, 4.738, 2.205], [8.982, 10.837, 8.172], [1.567, 14.163, 14.41], [6.63, 0.497, 1.033], [4.745, 7.727, 8.983], [9.721, 5.512, 13.253], [12.119, 12.054, 2.038], [6.644, 9.889, 6.521], [13.935, 14.296, 1.779], [5.203, 8.502, 2.458], [2.312, 5.513, 11.781], [1.22, 1.945, 3.42], [1.447, 8.176, 10.779], [2.728, 12.758, 12.106], [3.549, 8.35, 4.786], [6.424, 3.422, 0.472], [13.308, 11.282, 13.97], [14.598, 13.22, 12.313], [8.192, 10.37, 4.115], [7.039, 10.426, 14.482], [8.184, 13.219, 4.67], [0.388, 9.119, 14.114], [14.391, 10.005, 5.632], [4.651, 1.708, 10.317], [2.057, 10.298, 7.156], [7.337, 3.91, 12.571], [1.187, 2.05, 13.453], [4.146, 11.267, 2.159], [0.106, 1.569, 10.768], [13.181, 1.67, 3.866], [11.156, 5.37, 9.817], [10.381, 13.965, 0.631], [8.206, 7.15, 0.37], [9.759, 9.607, 0.631], [5.366, 13.915, 7.771], [6.132, 14.625, 13.08], [0.812, 8.194, 3.683], [3.603, 3.646, 8.365], [10.9, 10.131, 12.795], [4.562, 9.045, 11.583], [1.1, 4.868, 3.563], [8.596, 1.313, 12.771], [8.486, 3.727, 5.745], [11.18, 14.103, 11.099], [8.494, 0.02, 10.177], [2.655, 1.799, 5.924], [3.038, 4.666, 1.39], [1.972, 7.513, 8.037]], "Se": [[8.889, 6.102, 2.646], [4.621, 5.408, 10.225], [8.905, 2.27, 3.569], [10.926, 5.583, 5.463], [6.62, 12.148, 1.702], [8.554, 13.315, 7.263], [12.445, 0.48, 14.545], [10.143, 7.874, 8.746], [11.535, 11.814, 9.91]], "Te": [[0.706, 12.889, 4.39], [11.352, 12.933, 4.712], [0.898, 4.078, 9.561], [10.559, 2.058, 6.847], [6.331, 2.281, 7.137], [0.562, 11.255, 9.391], [5.027, 4.527, 3.461], [13.657, 7.534, 7.082], [4.777, 6.713, 13.352], [13.516, 7.387, 11.063], [11.619, 2.764, 10.955], [14.426, 5.074, 14.431], [3.695, 10.746, 14.209], [13.461, 14.68, 7.915], [4.939, 11.598, 9.61], [5.218, 13.158, 5.059], [8.472, 4.571, 9.151], [3.837, 2.733, 12.834], [10.736, 9.71, 5.33], [14.14, 3.568, 6.212], [12.604, 7.456, 2.505], [7.452, 8.861, 11.572], [10.783, 3.617, 0.193], [0.82, 10.351, 1.869], [7.224, 7.149, 6.164], [3.894, 0.527, 1.793]]}}, "electronic_dielectric_constant": null, "notes_on_the_results": {"why_null": "Values of youngs_modulus_gpa, bulk_modulus_gpa and shear_modulus_gpa that aren't known to be sound are left out."}, "run_times": ["melt and quench on a learned NEP in LAMMPS, and an anneal on PET-MAD-S 1.6, 6 runs (99 to 101 atoms): 623 to 1,812 s each on 4 vCPUs (AMD EPYC, Intel Xeon).", "r²SCAN+rVV10 relaxation in our DFT code, 6 runs (99 to 101 atoms): 94 to 253 s each on 8 vCPUs (AMD EPYC, Intel Xeon).", "r²SCAN optical spectrum and HSE06 levels in our DFT code, 6 runs (99 to 101 atoms): 120 to 196 s each on 16 vCPUs (AMD EPYC)."]}